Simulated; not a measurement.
{"material": "amorphous Ge₂₈Si₂₄As₈Se₄₀", "nominal_atomic_percent": {"As": 8.0, "Ge": 28.0, "Se": 40.0, "Si": 24.0}, "how_its_cells_were_made": "A learned potential (a NEP) cooled 6 melts of about 100 atoms (starting temperature 1200 K) at 0.7 K/ps, under 0.3 GPa, and another, PET-MAD, annealed them. VASP, in r²SCAN+rVV10 without spin, then relaxed each glass's atoms and volume at 0 K. The melts were cooled under a load, which was chosen to bring six trial glasses near their measured densities. So fast a quench leaves more disorder than a real glass has, and the composition may really crystallise or unmix.", "cell": "Number 6 of 6. One cell's values scatter about the glass's.", "atoms_in_the_cell": {"As": 8, "Ge": 28, "Se": 40, "Si": 24}, "structure": {"method": "A learned potential's quench, last relaxed in r²SCAN+rVV10 by our DFT code.", "cubic_cell_side_angstrom": 13.596, "positions_angstrom": {"As": [[1.16, 1.04, 9.64], [1.98, 12.74, 12.59], [11.52, 2.21, 6.92], [0.6, 9.35, 12.44], [12.49, 11.55, 7.56], [2.0, 5.98, 2.07], [10.73, 0.95, 10.02], [4.04, 10.93, 6.36]], "Ge": [[1.95, 2.62, 6.23], [0.63, 9.24, 5.09], [10.85, 9.86, 8.73], [12.3, 2.71, 11.26], [7.53, 7.54, 1.84], [2.0, 9.68, 7.2], [4.8, 4.82, 4.72], [13.02, 11.52, 4.87], [8.03, 0.85, 1.99], [4.3, 8.38, 0.0], [3.5, 10.98, 13.47], [7.24, 4.72, 5.27], [5.23, 13.36, 9.59], [3.2, 0.41, 10.91], [11.08, 8.07, 3.31], [7.75, 2.94, 8.61], [2.95, 6.17, 5.7], [2.34, 7.74, 3.87], [8.68, 0.28, 11.3], [8.73, 5.51, 10.71], [8.69, 6.17, 6.78], [9.67, 0.77, 13.5], [4.03, 12.8, 3.25], [8.37, 4.53, 13.05], [3.97, 2.57, 4.98], [2.92, 7.42, 7.88], [10.57, 9.05, 6.28], [7.36, 2.45, 6.28]], "Se": [[12.09, 4.76, 2.33], [5.27, 7.56, 7.26], [0.8, 4.66, 5.47], [8.57, 11.95, 2.03], [13.12, 8.37, 1.92], [3.02, 7.04, 10.31], [10.24, 1.54, 3.57], [8.81, 7.94, 10.65], [2.44, 4.0, 12.35], [0.57, 4.74, 8.85], [5.72, 9.86, 3.46], [7.39, 10.62, 7.93], [10.84, 10.51, 4.35], [13.32, 5.9, 12.2], [6.04, 2.58, 12.06], [10.42, 3.06, 12.99], [0.99, 2.1, 2.64], [6.33, 13.39, 4.23], [4.83, 9.84, 10.19], [6.72, 9.29, 0.01], [12.04, 12.03, 11.21], [0.96, 0.47, 5.83], [12.66, 8.14, 9.13], [4.49, 2.93, 1.44], [5.64, 6.09, 0.87], [9.38, 12.96, 6.72], [4.13, 3.4, 9.0], [8.2, 4.52, 2.96], [10.61, 4.79, 5.73], [8.19, 11.54, 11.4], [8.57, 8.16, 5.33], [2.24, 10.73, 1.98], [12.48, 7.55, 5.48], [13.37, 1.42, 13.07], [10.77, 4.92, 9.57], [10.29, 9.92, 13.58], [12.69, 12.1, 1.37], [6.92, 5.1, 9.2], [9.69, 6.49, 0.38], [5.18, 12.67, 0.9]], "Si": [[3.79, 9.07, 2.38], [10.32, 3.97, 3.67], [0.99, 11.32, 8.68], [6.59, 10.98, 1.63], [4.23, 5.01, 2.38], [1.94, 13.34, 7.83], [9.53, 1.47, 5.82], [11.9, 13.32, 13.16], [10.35, 8.01, 12.33], [6.84, 1.43, 10.22], [1.49, 5.45, 10.83], [3.28, 1.65, 2.9], [12.57, 7.94, 11.4], [0.65, 4.29, 3.14], [12.55, 9.98, 0.47], [10.13, 2.89, 8.77], [4.25, 13.14, 7.42], [5.32, 9.72, 7.91], [1.95, 2.96, 8.56], [3.92, 2.68, 11.19], [5.46, 1.0, 5.93], [6.5, 11.39, 9.91], [11.28, 0.0, 7.89], [0.65, 11.35, 11.13]]}}, "density": {"method": "The volume that VASP's r²SCAN+rVV10 gave after the learned potential's quench.", "known_error": "It was about 4% under the measured density in 32 chalcogenide glasses and films.", "g_per_cm3": 4.27}, "thermal_conductivity": {"method": "Calculated by the harmonic theory of Allen and Feldman, in r²SCAN+rVV10 without spin, by our plane-wave PAW DFT code. That relaxed the cell's atoms again at its volume, to 0.003 eV/Å, and found its force constants by perturbation theory, at 300 eV and Γ. They were interpolated to 4×4×4 wavevectors, with the long-ranged forces of the Born charges. A mode's diffusivity sums its couplings to the others by the heat flux, and we gave that sum's delta function a Gaussian's standard deviation of 0.52 meV, which is four spacings of the lower half of the modes. The modes have Bose–Einstein statistics, and the structure is frozen at every temperature. Anharmonicity, the long free paths of sound waves, any electrons' heat and a film's interfaces are left out.", "known_error": "It usually reads low, and it failed its check on changes. For about 35 chalcogenide glasses and films at room temperature, it gave a median of about 0.75 of the measured value, and 0.6 to 1.15 for eight in ten. Most bulk selenides read about 0.7, as did Ge₂Sb₂Te₅, the best-measured film, while one laboratory's films and two Te-rich glasses mostly read high. It followed the changes among bulk Ge–Ga–Se glasses, but among like tellurides it did worse than assuming none. Other temperatures are unchecked, and many such glasses soften or crystallise below 600 K.", "at_300_k_w_per_m_k": 0.211, "along_x_y_and_z_at_300_k_w_per_m_k": [0.212, 0.246, 0.174], "by_temperature_w_per_m_k": {"100 K": 0.18, "150 K": 0.197, "200 K": 0.204, "250 K": 0.209, "300 K": 0.211, "400 K": 0.214, "500 K": 0.215, "600 K": 0.216}}, "dielectric_response": {"method": "Perturbation theory in r²SCAN+rVV10 by our DFT code, on one shifted k-point, with the ions' part from the harmonic modes at Γ. One soft mode can dominate that part in a cell.", "known_error": "These weren't checked against measurements, and defect levels in a quenched cell's gap can inflate them. In 99 chalcogenide cells the electronic constant was a median 6% above that of a method in VASP, and the static one 9%. In this cell, the program warned that the k-points may be too few for this response.", "electronic_dielectric_constant": 9.68, "static_dielectric_constant": 13.9, "mean_born_charges_e": {"As": -0.83, "Ge": 1.27, "Se": -1.73, "Si": 1.69}}, "run_times": ["r²SCAN+rVV10 relaxation, perturbation theory with a field and Allen–Feldman sums in our DFT code (100 atoms): 947 s on 16 vCPUs (AMD EPYC)."]}